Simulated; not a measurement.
{"formula": "MgZnMn4S8", "space_group": "I-4m2", "property": "altermagnetism and spin splitting", "method": {"name": "r²SCAN", "program": "The DFT code and BoltzTraP2 26.3.1", "known_error": "Its classing of a given order agreed with a second analysis for all 137 antiferromagnets in our tests, and r²SCAN overstated the largest splitting by 40% in the one metal that we set against photoemission (Yang et al., arXiv:2405.12575)."}, "notes": ["In the calculated order, spins are opposed in all of the Mn–Mn pairs at 3.55 Å and in none at 3.69 Å. The real crystal's pattern can be another.", "The remaining notes are on the crystal's structure and ground state.", "Without a U, r²SCAN can turn an insulating sulfide or selenide with moments into a metal, as r²SCAN did GaV₄S₈ in our tests, though most such metals had no gap in HSE06 either.", "r²SCAN can give a metal moments that are too large, or that the real one lacks, and can choose the wrong order."], "caution": "The crystal's structure or ground state is in some doubt; see the notes after the results.", "structure": {"cell": {"a": 7.39, "c": 9.632}, "sites": [["Mg", "2a", 0, 0, 0], ["Zn", "2c", 0, 0.5, 0.25], ["Mn", "8i", 0.2504, 0, 0.3752], ["S", "8i", 0.2302, 0, 0.6204], ["S", "8i", 0.2759, 0, 0.1325]], "relaxed_in": "r²SCAN", "starting_structure": "a calculated one from the Materials Project"}, "values": {"is_altermagnet": true, "largest_spin_moment_within_a_sphere_μB": 3.64, "wave_type": "d", "mean_splitting_in_the_top_1_eV_of_filled_states_eV": 0.142, "mean_splitting_in_the_bottom_1_eV_of_empty_states_eV": 0.05, "largest_splitting_in_those_filled_states_eV": 0.484, "largest_spin_polarisation_of_a_current_percent": 25, "is_clearly_below_other_sorts_of_order": false, "best_other_order_less_best_altermagnet_meV_per_magnetic_atom": 3.8}, "ground_state": {"method": "r²SCAN", "program": "dft", "energy_above_hull_meV_per_atom": 54, "magnetic_order": "antiferromagnetic", "kind_of_order_is_decided_in_this_method": false}, "notes_on_the_results": {"notes": ["It is an altermagnet, of d-wave type. No translation or inversion takes one spin's atoms to the other's, but a fourfold rotoinversion does. So the two spins' bands are split, with a sign that changes across two surfaces through Γ. Of the orders that were searched, the best that isn't an altermagnet lies within 4 meV per Mn of it, which is too close to rank. An order that alternates from cell to cell is no altermagnet. For each of the 3 distinct ways to double the cell, the one that is most like this order was also run, with no atom moved from this order's own relaxed structure. The lowest of those, which alternates across the (101) planes, lies 43 meV per Mn higher. The energy that is given for the best other order counts the lowest of the doubled cells too.", "The splittings leave out spin–orbit coupling, and are between each band and the same band of the other spin at its k-point. A mean splitting is over a mesh of 251 k-points that is skewed to keep off the planes where symmetry allows no splitting. The largest splitting found in the top 1 eV of the filled states is 0.48 eV, between −0.39 and +0.09 eV from the Fermi level, at a point near k = (0.4, 0, 0). Bands are paired in order of energy, which understates a splitting where they cross. By BoltzTraP2, at 300 K and with one relaxation time for both spins, a current is polarised by up to 25%, one way along [0 1 0] and the other way along [1 0 0]. Here k is in the reciprocal axes of the conventional cell.", "Its class and wave type belong to the distorted crystal, and can be others in space group F-43m, with which the relaxation began.", "The remaining notes are on the crystal's structure and ground state.", "The crystal's relaxation began in space group F-43m with 14 atoms in the primitive cell, and didn't keep that symmetry.", "Another structure of this formula, one from the Materials Project in space group I-4m2 too but with its atoms arranged differently, lies 11 meV per atom below the crystal.", "The magnetic order is undecided, since the lowest states are too close to rank with confidence.", "Against the structure on which the magnetic orders were first compared, the lowest one's relaxation strains the crystal by up to 5.8% and shifts atoms by up to 0.05 Å."]}, "run_times": {"this_property": ["r²SCAN single point with band energies (14 atoms, 7×7×7 k-mesh, bands at 125 k-points, spin-polarised): 31 s on 16 vCPUs (AMD EPYC).", "BoltzTraP2, band interpolation and Boltzmann transport for one spin (14 atoms, 4 bands, 171 irreducible k-points): 3 s on 16 vCPUs (AMD EPYC).", "r²SCAN single point, 4 runs (spin-polarised): from 17 s (14 atoms, 6×6×6 k-mesh) to 34 s (28 atoms, 108 k-points) on 16 vCPUs (AMD EPYC), summing to 1.7 min.", "Together these used 37 vCPU-minutes."]}}